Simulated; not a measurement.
{"material": "amorphous Zr₆₈Si₃₂", "nominal_atomic_percent": {"Si": 32.0, "Zr": 68.0}, "how_its_cells_were_made": "The learned potential PET-MAD-S 1.6 cooled 6 melts of about 100 atoms (starting temperature 2500 to 3000 K) at 27 to 33 K/ps, with its pressure corrected to DFT's, to 45% of their starting temperature, and then to 300 K in a few ps. VASP, in r²SCAN at one k-point, without spin, then relaxed each glass's atoms and volume at 0 K. So fast a quench leaves more disorder than a real glass has, and the composition may really crystallise or unmix.", "cells": 6, "density": {"method": "The volume that VASP's r²SCAN gave after the learned potential's quench.", "known_error": "Against 31 measured amorphous metals it was 3% high on average, and its root-mean-square error in a change was 9%.", "g_per_cm3": 5.85}, "resistivity": {"method": "Calculated by the Kubo–Greenwood formula, in r²SCAN without spin, by our plane-wave PAW DFT code, at 500 eV on a shifted 3×3×3 mesh. The formula's delta function is broadened to a half-width of 0.1 eV at 1/e of its height. The cells' conductivities are averaged over the axes and then over the cells. The structure is VASP's relaxed one, with no thermal motion, so the temperature enters only by the Fermi function. Spin–orbit coupling, localisation beyond the cell, and a real sample's impurities, voids and surfaces are left out.", "known_error": "It narrowly missed our bar on 93 measured amorphous metals with under 40% of Mn, Fe and Co. It was about 10% low on average, and the root-mean-square error of the logarithm was 26% (32% among films), against 53% for one constant. By a split made afterwards, the 71 that are based on transition metals give 21% against 28%, with 83% of clearly different pairs in the right order, where our bar is 85%. All ten that measure over 300 µΩ cm came out at 0.4 to 0.7 of that. Only one of the 93 held nitrogen, and none was a boride or phosphide of an early transition metal.", "numerical_tests": "In tests on other cells, a 4×4×4 mesh moved seven resistivities by −2 to +7%. In PBEsol, 200 atoms moved three glasses' by about 1%, and raised a better conductor's by 19%. Our own sum on VASP's matrix elements agreed within 3% in three cells, in r²SCAN and PBEsol.", "cautions": ["Some of these results are doubtful; see the notes after them."], "at_300_k_microohm_cm": 200.0, "its_standard_error_over_the_cells": 4.0, "by_cell_microohm_cm": {"1": 184.0, "2": 201.0, "3": 197.0, "4": 212.0, "5": 200.0, "6": 210.0}, "at_other_broadenings_microohm_cm": {"0.05 eV": 203.0, "0.2 eV": 195.0, "0.4 eV": 187.0}, "notes_on_the_results": {"cautions": ["In cells 2, 3 and 4, the program found no broadening at which the conductivity is level at 300 K.", "The ten checked alloys that were calculated at over 200 µΩ cm came out at 0.5 to 1.4 of their measured values, and mostly too low."]}}, "thermal_conductivity": {"method": "The electrons' part is from the same Kubo–Greenwood sums, in r²SCAN without spin, by our plane-wave PAW DFT code. The vibrations' part is by the harmonic theory of Allen and Feldman, in r²SCAN without spin, by our plane-wave PAW DFT code. That relaxed the atoms of cells 1 and 2 again, and found the force constants by perturbation theory, at 500 eV and Γ with the levels smeared by 0.2 eV. They were interpolated to 4×4×4 wavevectors, and the theory's delta function was given a standard deviation of 0.55 meV. The structure is frozen at every temperature. Anharmonicity and the long free paths of sound waves are left out.", "known_error": "It failed our check on 17 totals from laboratories, with a root-mean-square error of the logarithm of 44%, against 42% for a guess from one resistivity for all. Without one paper's three Fe–Sn films, whose values are indirect, those are 27 and 39%. By a split made afterwards, the seven non-magnetic ones, all bulk glasses of Zr or Pd, give 9 and 15%, but are too few to judge by. The electrons' part has the resistivity's error. In five non-magnetic glasses the vibrations' part was 0.4 to 0.8 of what the measured total leaves after the Wiedemann–Franz law. Only room temperature was compared.", "total_at_300_k_w_per_m_k": 4.18, "electrons_part_at_300_k_w_per_m_k": 3.67, "their_lorenz_number_v2_per_k2": 2.45e-08, "vibrations_part_at_300_k_w_per_m_k": 0.51, "total_by_temperature_w_per_m_k": {"100 K": 1.62, "150 K": 2.29, "200 K": 2.93, "250 K": 3.55, "300 K": 4.18, "400 K": 5.43, "500 K": 6.71, "600 K": 8.0}}, "thermopower": {"method": "The same Kubo–Greenwood sums, in r²SCAN without spin, by our plane-wave PAW DFT code.", "known_error": "It isn't converged in the mesh or the broadening, and halving or doubling that flipped its sign in about a third of 270 alloys. In three papers' nine glasses, eight of them based on Ca or Ga, its sign was right, and its root-mean-square error was 4 µV/K, against 6 for guessing zero. It didn't follow their changes with composition.", "at_300_k_microvolt_per_k": 0.8, "its_standard_error_over_the_cells": 0.7, "at_other_broadenings_microvolt_per_k": {"0.05 eV": -1.3, "0.2 eV": 1.3}}, "density_of_states": {"method": "Our sums over the same levels, in r²SCAN without spin, by our plane-wave PAW DFT code, each broadened by exp(−x²/s²) with s = 0.15 eV, and counting both spins.", "known_error": "It wasn't checked against measurements. A measured Sommerfeld coefficient is larger than the bare one, by the electrons' coupling to vibrations and spins.", "at_the_fermi_level_per_ev_and_atom": 0.76, "bare_sommerfeld_coefficient_mj_per_k2_and_mole_of_atoms": 1.8, "by_depth_below_the_fermi_level_per_ev_and_atom": {"0.5 eV": 0.95, "1 eV": 0.99, "1.5 eV": 0.81, "2 eV": 0.71, "2.5 eV": 0.81, "3 eV": 0.62, "3.5 eV": 0.51, "4 eV": 0.47, "4.5 eV": 0.42, "5 eV": 0.03, "5.5 eV": 0.0, "6 eV": 0.0, "6.5 eV": 0.02, "7 eV": 0.13, "7.5 eV": 0.15, "8 eV": 0.41}}, "thermodynamics": {"method": "Our harmonic sums over the modes of cells 1 and 2, in r²SCAN without spin, by our plane-wave PAW DFT code, at constant volume and with no part for electrons or spins.", "known_error": "They weren't checked against measurements. They leave out anharmonicity, expansion, the glass transition and the configurational entropy.", "heat_capacity_j_per_g_k": {"100 K": 0.203, "150 K": 0.264, "200 K": 0.295, "250 K": 0.313, "300 K": 0.324, "400 K": 0.335, "500 K": 0.341, "600 K": 0.344}, "vibrational_entropy_at_300_k_j_per_k_and_mole_of_atoms": 31.6, "zero_point_energy_mev_per_atom": 35.3}, "run_times": ["r²SCAN ground state and Kubo–Greenwood sums in our DFT code, 6 runs (100 atoms): 150 to 226 s each on 16 vCPUs (AMD EPYC).", "r²SCAN relaxation, perturbation theory and Allen–Feldman sums in our DFT code, 2 runs (100 atoms): 2,252 to 2,337 s each on 16 vCPUs (AMD EPYC)."]}